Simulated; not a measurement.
{"formula": "Tl4Pm3HoS8", "space_group": "R-3m", "property": "effective masses", "method": {"name": "r²SCAN+rVV10 without spin–orbit coupling or phonons, as the bare bands' conductivity masses, averaged over each edge's carriers at 300 K", "program": "Our DFT code and BoltzTraP2 26.3.1", "known_error": "We have no test with 4f electrons in the core, and in our tests against HSE06 with spin–orbit coupling, r²SCAN's mean masses were 8% off for the electrons of 12 semiconductors and 13% off for the holes of nine, which were mostly too light."}, "notes": ["A carrier's mass is the harmonic mean over directions.", "The distance to the next band is the least at one k-point, among the states within 0.1 eV of the edge.", "Real 4f levels, which are left out, can lie within the gap, and then take the place of a band edge.", "The calculated cell is nearly 4 copies of a smaller one. That folds the bands, so the next band can be the same one, brought from another wavevector.", "The remaining notes are on the crystal's structure and ground state.", "Pm and Ho are calculated as trivalent, with their 4f electrons held in the core, so those moments and levels are left out. Their PAW files are pslibrary's, regenerated with an added f projector that was set by agreement with VASP.", "The gap in r²SCAN+rVV10 is typically 20 to 30% too narrow, by our tests.", "The ground state's values with spin–orbit coupling are our DFT code's without it, plus the changes that VASP finds in r²SCAN, since our DFT code can't add it with our PAW files that hold 4f electrons in the core."], "structure": {"cell": {"a": 8.15, "c": 22.33}, "sites": [["Tl", "3a", 0, 0, 0], ["Tl", "9e", 0.5, 0, 0], ["Pm", "9d", 0.5, 0, 0.5], ["Ho", "3b", 0, 0, 0.5], ["S", "6c", 0, 0, 0.2356], ["S", "18h", 0.1628, 0.8372, 0.5677]], "relaxed_in": "r²SCAN+rVV10", "starting_structure": "a calculated one from the Alexandria database"}, "values": {"electron_mass_mₑ": 1.0, "electron_masses_by_direction_mₑ": {"in the ab plane": 0.7, "along c": 6.9}, "electron_density_of_states_mass_mₑ": 1.3, "effective_density_of_conduction_states_at_300_K_per_cm3": 3.8e+19, "distance_to_the_next_conduction_band_eV": 0.09, "hole_mass_mₑ": 0.36, "hole_masses_by_direction_mₑ": {"in the ab plane": 0.53, "along c": 0.21}, "hole_density_of_states_mass_mₑ": 0.38, "effective_density_of_valence_states_at_300_K_per_cm3": 5.9e+18, "distance_to_the_next_valence_band_eV": 0.64}, "ground_state": {"method": "r²SCAN+rVV10", "program": "our DFT code", "energy_above_hull_meV_per_atom": 3, "magnetic_order_without_4f_moments": "none"}, "run_times": {"this_property": ["Our DFT code, r²SCAN+rVV10 single point with band energies, 6 runs (16 atoms, 25 k-points): from 6 s (bands at 19 k-points) to 38 s (bands at 320 k-points) on 16 vCPUs, summing to 95 s.", "BoltzTraP2, band interpolation and Boltzmann transport (16 atoms, 7 bands, 377 irreducible k-points): 7 s on 4 vCPUs (Intel Xeon).", "Together these used 26 vCPU-minutes."]}}